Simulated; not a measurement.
{"formula": "TaV3Mo6", "space_group": "P-1", "property": "plasma frequency and Fermi velocity", "method": {"name": "r²SCAN", "program": "The DFT code and BoltzTraP2 26.3.1", "known_error": "In our tests on 28 metals, its plasma frequencies missed the measured ones by 13% in the median and were mostly too high, most of all in the magnets Fe and FeSn, at 1.7 and 2.6 times the measured."}, "notes": ["BoltzTraP2 interpolated the bands from 15878 irreducible k-points. The sums over the Fermi surface are at 300 K, without spin–orbit coupling. The plasma frequency is Drude's, unscreened. All electrons are taken to have one mean free path λ, which isn't calculated. Correlations that make electrons heavier are left out."], "structure": {"cell": {"a": 2.737, "b": 8.755, "c": 12.648, "alpha": 89.62, "beta": 85.76, "gamma": 89.74}, "sites": [["Ta", "2i", 0.1494, 0.1312, 0.0528], ["V", "2i", 0.2533, 0.3756, 0.7477], ["V", "2i", 0.3475, 0.1245, 0.4504], ["V", "2i", 0.445, 0.383, 0.1534], ["Mo", "2i", 0.0445, 0.3783, 0.3499], ["Mo", "2i", 0.0485, 0.8761, 0.3547], ["Mo", "2i", 0.1514, 0.6195, 0.0535], ["Mo", "2i", 0.2565, 0.8702, 0.7445], ["Mo", "2i", 0.346, 0.6276, 0.4503], ["Mo", "2i", 0.4447, 0.8707, 0.1557]], "relaxed_in": "r²SCAN", "starting_structure": "a calculated one from the Alexandria database"}, "values": {"plasma_frequency_eV": 5.76, "rms_fermi_velocity_1e5_m_per_s": 5.71, "resistivity_times_mean_free_path_1e-16_ohm_m2": 9.29, "lowest_plasma_frequency_eV": 5.12, "highest_plasma_frequency_eV": 6.8, "resistivity_times_mean_free_path_along_best_axis_1e-16_ohm_m2": 6.89, "resistivity_times_mean_free_path_along_worst_axis_1e-16_ohm_m2": 11.3}, "ground_state": {"method": "r²SCAN", "program": "dft", "energy_above_hull_meV_per_atom": 58, "magnetic_order": "none"}, "notes_on_the_results": {"notes": ["The plasma frequency is 6.80 eV at 3° from a, 5.22 at 11° from b and 5.12 at 11° from the normal to the ab plane, with a root mean square of 5.76. On their own k-mesh, these sums have 0.59 states per eV and atom at the Fermi level.", "The resistivity times λ is 6.89 × 10⁻¹⁶ Ω m² at 2° from a, 11.2 at 18° from [1−1−1] and 11.3 at 5° from [01−1], with a harmonic mean of 9.29."]}, "run_times": {"this_property": ["r²SCAN single point with band energies, 47 runs (20 atoms, 168 k-points): from 48 s (bands at 127 k-points) to 3.6 min (bands at 686 k-points) on 16 vCPUs (Intel Xeon), summing to 84 min.", "BoltzTraP2, band interpolation and Boltzmann transport, 4 runs (20 atoms): from 5 s (16 bands, 127 irreducible k-points) to 35 s (17 bands, 2,665 irreducible k-points) on 4 vCPUs (AMD EPYC), summing to 56 s.", "BoltzTraP2, band interpolation and Boltzmann transport, 2 runs (20 atoms, 17 bands): 2.1 min (7,547 irreducible k-points) and 10 min (15,878 irreducible k-points) on 32 vCPUs.", "Together these used 29 vCPU-hours."]}}